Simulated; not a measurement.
{"formula": "CaAgAuZn2", "space_group": "Imm2", "property": "orbital make-up of the electronic states", "method": {"name": "r²SCAN, with Löwdin's projections of the states", "program": "our DFT code", "known_error": "In our tests on 61 crystals, our DFT code and VASP agreed within 0.05 eV on a centre and 1 point on a share nine times in ten, but another choice of orbitals often changes a share by 10 to 60% of itself, and typically moves a centre by 0.1 eV, or by 0.3 for an early metal's d and 0.7 for a metal's p."}, "notes": ["Our DFT code projects the states on free atoms' orbitals, made orthogonal by Löwdin's method, and our own script averages over energy, so counts and shares are approximate.", "A shell's centre is the mean energy of the middle 80% of its filled states, over all its element's atoms, and its marks are the means around their 10% and 90% points. Its count includes its share of the bonds, so a formally empty shell has one too.", "In our tests against measurement (in arXiv:1505.05245 and arXiv:2007.11150), r²SCAN put the d states of Zn and Cd 1.6 to 3.2 eV too high.", "Energies are from the Fermi level, and states are counted down to −12 eV, or −17 for Zn 3d. A shell may have gaps between its marks, so its centre is a mean and needn't be a level. Weight in a distant band can pull a mark far out, and the centre too.", "Densities of states are of both spins, and are converged to about 5%, except beside narrow peaks and in dips. Those at the Fermi level are averaged over about 0.1 eV, so beside a steep edge they take in its tail.", "The empty d shell of Ca is projected on for the shares, and not for the counts.", "The d shell of Ca is wide enough to take in part of the neighbours' states, so its weight at the Fermi level can be too high.", "These states are calculated without spin–orbit coupling, which would split Au 5d."], "caution": "Some of these results are doubtful; see the notes after them.", "values": {"filled_shells": {"Ag 4d": {"electrons_per_atom": 9.9, "centre_eV": -5.09, "lower_mark_eV": -6.3, "upper_mark_eV": -3.9}, "Au 5d": {"electrons_per_atom": 9.8, "centre_eV": -4.89, "lower_mark_eV": -6.1, "upper_mark_eV": -3.9}, "Zn 3d": {"electrons_per_atom": 10.0, "centre_eV": -7.57, "lower_mark_eV": -7.9, "upper_mark_eV": -6.9}}, "states_at_the_fermi_level_per_eV_per_atom": 0.35, "mean_states_per_eV_per_atom_in_ranges_from_the_fermi_level": {"−1.5 to 0 eV": 0.33, "−0.3 to 0 eV": 0.32, "0 to 0.3 eV": 0.41, "0 to 1.5 eV": 0.43}, "shares_at_the_fermi_level_percent": {"Ca 3d": 25, "Au 5d": 3, "Ag 4d": 2, "Zn 3d": 1, "the rest": 70}, "states_at_the_fermi_level_per_eV_per_atom_of_its_element": {"Ca 3d": 0.43, "Ag 4d": 0.038, "Au 5d": 0.046, "Zn 3d": 0.006}}, "structure": {"cell": {"a": 4.129, "b": 4.04, "c": 11.937}, "sites": [["Ca", "2a", 0, 0, 0], ["Ag", "2b", 0, 0.5, 0.2532], ["Au", "2a", 0, 0, 0.5964], ["Zn", "2a", 0, 0, 0.3856], ["Zn", "2b", 0, 0.5, 0.7481]], "relaxed_in": "r²SCAN", "starting_structure": "a calculated one from the Alexandria database"}, "ground_state": {"method": "r²SCAN", "program": "our DFT code", "energy_above_hull_meV_per_atom": 66, "magnetic_order": "none"}, "notes_on_the_results": {"notes": ["Within 1.5 eV of the Fermi level the density of states, per eV and atom and averaged over about 0.1 eV, is highest (0.45) at +1.05 eV. Within 1.5 eV of the Fermi level it is lowest (0.16) at the lower end of that range.", "The rest of the states lies in shells that aren't named, such as most elements' outer s, or in no orbital, as between the atoms. At the Fermi level it is so large that the named shells are a poor description. Most metals' empty p shells aren't projected on, so their neighbours' counts and shares take in part of that weight."]}, "run_times": {"this_property": ["Our DFT code, r²SCAN single point with density of states, 2 runs (5 atoms, 9×9×9 k-mesh, 17×17×17 k-mesh for the density of states): 19 to 23 s each on 16 vCPUs (AMD EPYC).", "Of these, the runs added for the analysis of the shells (methods run: r²SCAN) used 6.1 vCPU-minutes.", "Of these, the runs added for the analysis of the Fermi level (methods run: r²SCAN) used 5.1 vCPU-minutes.", "A calculation may also rest on runs that weren't added for it."]}}